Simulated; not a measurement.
{"series": "Pb on Sn's site in different crystals", "what_changes": "the host, in order of its band gap", "about": "These values are gathered from the members' own records, and the series may have further members that aren't given here. A pair of members is compared in the methods that have both. The methods disagree on it if two put it in opposite orders, each by more than any stated margin, and it's otherwise too close to tell if one is within that margin. Signs are counted likewise. A percentage is null where the mean size is within the margin. Agreement between methods doesn't show that they're right.", "quantities": [{"quantity": "formation energy from the elements at 0 K, with the Fermi level in mid-gap, in eV", "methods_and_checks": ["The guest comes from its element at 0 K, and any atom that it replaces returns to its own, so no compound limits their chemical potentials. The Fermi level is in the middle of HSE06's gap, and each method has its own lowest charge there. The elements have r²SCAN's structures and magnetic orders in each method, but for weak moments and moves worth under 0.05 eV, and any change that r²SCAN found in a larger supercell is added in each. Unless it's noted otherwise, the r²SCAN and rev-vdW-DF2 values are VASP's, shifted by our DFT code's difference from it on single points in r²SCAN. The HSE06 value comes from the same code and supercells as its levels, with no dispersion forces. The rev-vdW-DF2 value comes from single points in VASP on r²SCAN's structures and spins, at each charge within 0.5 eV of the lowest in r²SCAN. HSE06's and rev-vdW-DF2's formation energies haven't been checked against measurements."], "members": [{"member": "SnO (P4/nmm)", "r²SCAN+rVV10": 0.2, "HSE06": 0.28, "rev-vdW-DF2": 0.42}, {"member": "SnO2 (P4_2/mnm)", "r²SCAN": 2.91, "HSE06": 2.95, "rev-vdW-DF2": 2.91}, {"member": "Zn2SnO4 (P4_122)", "r²SCAN": 2.83, "rev-vdW-DF2": 2.77}], "agreement": {"margin": 0.1, "all methods": {"on_each_member's_sign": {"agree": 3, "disagree": 0}, "on_each_pair's_order": {"agree": 1, "disagree": 0, "too_close_to_tell": 1}}, "HSE06 against rev-vdW-DF2": {"on_each_member's_sign": {"agree": 2, "disagree": 0}, "on_each_pair's_order": {"agree": 1, "disagree": 0}, "mean_difference": -0.05, "mean_absolute_difference_as_percent_of_the_mean_size": 5.4, "mean_absolute_difference_in_changes_between_members_as_percent_of_their_mean_size": 7.2}, "r²SCAN against rev-vdW-DF2": {"on_each_member's_sign": {"agree": 2, "disagree": 0}, "on_each_pair's_order": {"agree": 0, "disagree": 0, "too_close_to_tell": 1}, "mean_difference": 0.03, "mean_absolute_difference_as_percent_of_the_mean_size": 1.1, "mean_absolute_difference_in_changes_between_members_as_percent_of_their_mean_size": 42.9}}}]}